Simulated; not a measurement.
{"material": "Pmmn TaNi₃(010) on Fm-3m TaN(100)", "family": "joints between two conductors", "design": {"substrate": "TaN Fm-3m", "film": "TaNi3", "fit": 1}, "method": "One abrupt interface between two stoichiometric slabs in vacuum, at 0 K, with the film strained to the substrate. Indices are on the axes of each space group's standard setting. Each crystal was relaxed beforehand in r²SCAN+rVV10 in VASP. The learned potential PET-MAD ranked its faces and endings, and with D3 chose the arrangement, and but for magnetic metals and some other magnets set the film's thinning and inner displacements and each slab's far face, which DFT holds as they are. r²SCAN+rVV10 in our DFT code (PAW, 480 eV, dipole correction) relaxed up to 6 Å on each side of the interface, and the same atoms of each slab alone, for up to three pairs of endings. The values are those of the pair with the highest work of separation less the cost of its two cuts, which is the potential's less what the bare slabs gain in DFT.", "check_against_measurements": {"summary": "The works were compared with published values for 30 pairs. The 6 pairs of solid elements, whose values rest on estimated surface energies, were 0.27 J/m² off (root mean square), but the 24 of a metal on a carbide, nitride or boride, mostly measured as liquid drops and then raised by 28% (the median by which the solid metals' calculated surface energies exceed their liquids' measured surface tensions), were 1.3 J/m² too high on average, and their differences hardly beat predicting none (1.15 against 1.26 J/m²). The work functions of 41 faces, nearly all of elements, were 0.31 eV off, and 0.11 eV too low on average. Works between other compounds, and the distance, are unchecked. About a fifth of the library was added after this comparison: most of its magnets, ordered alloys and semimetals, every crystal of over 24 atoms, and those with Pr, Nd or a noble gas.", "properties": {"work of separation": {"bar": "missed, with an error in a change of 1.18 J/m², against a bar of 0.45 and 1.44 for predicting no change", "least_change_taken_as_resolved": "1.45 J/m²"}, "contact potential": {"bar": "missed, with an error in a change of 0.41 eV, against a bar of 0.30 and 0.82 for predicting no change", "least_change_taken_as_resolved": "0.45 eV"}}}, "warnings": ["Nothing tests how far the two crystals would react in time, or whether this interface could be grown. Other faces, endings or oxygen contents can give very different values."], "substrate": {"formula": "TaN", "space_group": "Fm-3m", "lattice_lengths_A": [4.389, 4.389, 4.389], "face": "(100)", "cells_in_the_ending": 1, "outer_planes_before_relaxing": "TaN, TaN at 2.2 Å", "on_the_relaxed_bare_face": "each element's outermost atom lies at a depth of 0.0 Å for N and 0.4 Å for Ta", "bare_work_function_eV": 3.09}, "film": {"formula": "TaNi3", "space_group": "Pmmn", "lattice_lengths_A": [4.198, 5.043, 4.493], "face": "(010)", "cells_in_the_ending": 1, "outer_planes_before_relaxing": "Ni₂, TaNi at 1.3 Å, Ni₂ at 2.5 Å", "on_the_relaxed_bare_face": "each element's outermost atom lies at a depth of 0.0 Å for Ni and 1.2 Å for Ta", "note": "The lattice lengths are the unstrained crystal's, and the bare levels the strained film's.", "bare_work_function_eV": 4.71}, "fit": "1 cell of TaNi₃(010) on 2 of TaN(100), with [001] along [001], in 19.3 Å² and 44 atoms; the film is strained by +4.5% and −2.3% in the plane and −0.2% along its normal", "values": {"work_of_separation_J_per_m2": 4.58, "shortest_distance_across_A": 1.94, "contact_potential_eV": 1.62}, "standard_errors": {"work_of_separation_J_per_m2": 0.02, "contact_potential_eV": 0.42, "shortest_distance_across_A": 0.02}, "definitions": {"work_of_separation_J_per_m2": "The energy to part the interface into two relaxed slabs, with the film still strained.", "shortest_distance_across_A": "The shortest distance between an atom of the substrate and one of the film.", "contact_potential_eV": "The film's work function less the substrate's, on the bare faces that join.", "standard_errors": "Rough allowances for tied endings, a field in a slab, charge in r²SCAN's bands or a semimetal's gap on the k-mesh. They aren't statistical, and leave out the method's own error."}, "search": ["the learned potential PET-MAD, with D3's dispersion, relaxed 30 placings of 3 pairs of endings, and has a work of separation of 4.43 J/m² for this one", "TaN ends, before relaxing and in one cell of its face, in TaN, TaN at 2.2 Å", "TaNi₃ ends, before relaxing and in one cell of its face, in Ni₂, TaNi at 1.3 Å, Ni₂ at 2.5 Å"], "other_endings": ["in the same DFT with TaNi₃ ending in TaNi, Ni₂ at 1.3 Å, TaNi at 2.5 Å, which ranks 0.04 J/m² behind: contact potential +0.78 eV and work of separation 4.55 J/m², with a bare work function of 3.87 eV for TaNi₃ and Ni–N nearest across (its joined cell's furthest atom, of N, moved 0.53 Å)", "in the same DFT with TaNi₃ ending in Ni, TaNi at 1.3 Å, Ni₂ at 2.5 Å (the cut goes through a plane of Ni₂, and leaves it partly filled, with Ni), which ranks 1.05 J/m² behind: contact potential +1.22 eV and work of separation 3.77 J/m², with a bare work function of 4.31 eV for TaNi₃ and Ni–N nearest across (its joined cell's furthest atom, of N, moved 0.54 Å)", "another pair of endings ties with the first, in this ranking or in the potential's alone, so its values could have come first"], "bonding": "shortest distance across 1.94 Å (Ni–N, the film's atom first); contacts within 1.17 times their covalent radii and 0.7 Å of both atoms' shortest: Ni–N 10.4 per nm² at 1.94–1.97 Å, Ni–Ta 15.6 per nm² at 2.52–2.72 Å, Ta–Ta 5.2 per nm² at 3.02 Å", "structure": {"cell_A": [[3.103, 3.103, 0.0], [-3.103, 3.103, 0.0], [0.0, 0.0, 38.4]], "symbols": "Ta N Ta N Ta N Ta N Ta N Ta N Ta N Ta N Ta N Ta N Ta N Ta N Ta Ni Ni Ni Ta Ni Ni Ni Ta Ni Ni Ni Ta Ni Ni Ni Ta Ni Ni Ni", "substrate_atoms": 24, "positions_from_the_learned_potential_A": [[1.27, 1.45, 7.44], [2.83, 3.0, 7.08], [2.87, 3.02, 9.37], [1.31, 1.48, 9.62], [1.26, 1.46, 11.83], [2.8, 3.01, 11.62], [2.83, 3.24, 13.92], [1.3, 1.74, 13.92], [1.19, 1.39, 16.01], [2.74, 2.95, 16.23], [2.74, 2.98, 18.52], [1.21, 1.45, 18.15], [1.27, 4.55, 7.44], [-0.28, 3.0, 7.08], [-0.24, 3.02, 9.37], [1.31, 4.58, 9.62], [1.26, 4.57, 11.83], [-0.3, 3.01, 11.62], [-0.5, 3.04, 13.9], [1.03, 4.56, 13.92], [1.36, 4.67, 16.02], [-0.2, 3.12, 16.19], [-0.23, 3.11, 18.41], [1.3, 4.64, 18.16], [0.04, 3.37, 31.19], [2.54, 2.78, 31.32], [-1.56, 1.78, 30.1], [0.96, 1.19, 30.15], [2.5, 2.73, 28.88], [-0.07, 3.27, 28.83], [0.97, 1.2, 27.57], [-1.57, 1.76, 27.59], [-0.0, 3.33, 26.32], [2.57, 2.8, 26.32], [-1.58, 1.75, 25.06], [0.97, 1.2, 25.08], [2.51, 2.74, 23.81], [-0.08, 3.26, 23.84], [0.99, 1.21, 22.55], [-1.59, 1.74, 22.58], [-0.03, 3.3, 21.39], [2.61, 2.84, 21.24], [-1.6, 1.73, 20.08], [1.05, 1.28, 20.09]], "relaxed_positions_A": [[1.27, 1.45, 7.44], [2.83, 3.0, 7.08], [2.87, 3.02, 9.37], [1.31, 1.48, 9.62], [1.26, 1.46, 11.83], [2.8, 3.01, 11.62], [2.94, 3.13, 13.9], [1.43, 1.64, 13.92], [1.17, 1.38, 15.99], [2.74, 2.95, 16.22], [2.73, 2.94, 18.53], [1.22, 1.43, 18.14], [1.27, 4.55, 7.44], [-0.28, 3.0, 7.08], [-0.24, 3.02, 9.37], [1.31, 4.58, 9.62], [1.26, 4.57, 11.83], [-0.3, 3.01, 11.62], [-0.42, 2.9, 13.88], [1.09, 4.38, 13.92], [1.34, 4.66, 15.99], [-0.22, 3.09, 16.17], [-0.21, 3.1, 18.41], [1.3, 4.61, 18.15], [0.04, 3.36, 31.21], [2.55, 2.76, 31.34], [-1.56, 1.76, 30.12], [0.96, 1.17, 30.17], [2.5, 2.72, 28.89], [-0.07, 3.25, 28.85], [0.97, 1.19, 27.59], [-1.57, 1.74, 27.6], [0.0, 3.31, 26.34], [2.57, 2.78, 26.34], [-1.58, 1.74, 25.06], [0.97, 1.18, 25.1], [2.51, 2.72, 23.81], [-0.07, 3.24, 23.85], [0.99, 1.19, 22.55], [-1.57, 1.74, 22.59], [-0.01, 3.3, 21.42], [2.6, 2.81, 21.24], [-1.59, 1.72, 20.07], [1.03, 1.24, 20.09]], "largest_force_eV_per_A": 0.066}, "run_times": ["structure search with the learned potential PET-MAD and D3 (44 atoms): 132 s on 16 vCPUs (Intel Xeon).", "r²SCAN+rVV10 relaxation of a slab in our DFT code, 8 runs (20 to 44 atoms): 20 to 305 s each on 16 vCPUs (AMD EPYC, Intel Xeon).", "r²SCAN+rVV10 single point of a slab in our DFT code, 7 runs (20 to 44 atoms): 15 to 105 s each on 16 vCPUs (AMD EPYC, Intel Xeon)."]}